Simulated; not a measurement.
{"subject": "Diffusion of one Pt adatom at a B step (with a triangular microfacet) of Ir(111)", "series": ["Adatoms at a B step (with a triangular microfacet) of Ir(111), in which the adatom changes", "Pt adatoms at a B step (with a triangular microfacet) of metals' close-packed faces, in which the substrate's metal changes"], "substrate": "The cell has Ir₉₆ and one adatom, in 10.84 × 12.72 Å at 90°, and is 24.9 Å high. It was cut from the fcc crystal (a = 3.834 Å in r²SCAN+rVV10), with close-packed rows along x, and its lowest 48 atoms are held. The slab is the vicinal (3 3 2) face, whose straight steps have no kinks and lie only five or six rows apart. The clean slab was relaxed in each semilocal method, also from one random shake, which found nothing lower by over 0.02 eV. No other reconstruction was tried, whatever the real face does.", "method": {"r²SCAN+rVV10": "Plane-wave PAW in the DFT code, with a cutoff of 570 eV (the middle of a smooth one), 3 × 3 k-points centred on Γ, Gaussian smearing of 0.15 eV extrapolated to zero, and a dipole correction. Spin is collinear, with a free moment. Each site and saddle is converged to 0.03 eV/Å on DFT's own forces, and each saddle's DFT curvature along its path is negative or nearly zero, unless a doubt says otherwise. Forces had an SCF tolerance of 1e-6 eV an atom, which is looser than the default. Each energy had the default, and the program's search for lower electronic states.", "PBEsol": "Converged in the same way at its own lattice constant (-0.1%), with a cutoff of 420 eV. Its points began at r²SCAN+rVV10's, and it had no search of its own for other sites or paths.", "RPBE": "Converged in the same way at its own lattice constant (+1.4%), with a cutoff of 420 eV. Its points began at r²SCAN+rVV10's, and it had no search of its own for other sites or paths.", "search": "The learned potential PET-MAD-S v1.6.0, corrected to this case's 39 r²SCAN+rVV10 points, proposed the structures. From 19 unlike places it found 8 sites and traced 4 paths between sites, and 3 exchanges with one surface atom, of which DFT followed the lowest if it came within about 0.6 eV of the hops. Every energy here is DFT's, but which sites a saddle joins, and the stability of each point in other directions, rest on that corrected potential.", "left_out": "The energies have no zero-point or thermal part, and no spin–orbit coupling. The cell is neutral, and the surface has no defects but those named."}, "known_errors": ["Against 5 measured barriers along steps, r²SCAN+rVV10's median error is 35% (0.27 eV), and against 10 measured Ehrlich–Schwoebel barriers it is 0.15 eV (120% of their mean size), with 0.68 eV the worst. PBEsol's are 39% and 136%, and RPBE's 30% and 98%. Always guessing the median measured value would err by 18% and 0.05 eV (44%), so both miss our marks. It was noticed afterwards that one measured descent probably counts from a trap at the step's brink. Counted so, r²SCAN+rVV10's median error falls to 0.10 eV (85%), which still misses. Real steps have kinks, at which descent can be easier. On flat faces, mostly of metals, r²SCAN+rVV10's barriers have a median error of 26% against 87 measurements, which misses our mark of 20%.", "Against 26 measured adsorption energies of metal atoms, nearly all on metals, r²SCAN+rVV10's median error is 26% (0.53 eV; always guessing the measured median gives 15%), and it binds too strongly in 21. That misses our mark of 10%.", "A harder search from other starts, begun on another potential, was made for 7 random cases of this sort (1 slower one had not ended, and may do worse). It changed none of 27 barriers by over 0.03 eV, and 1 more had a value in only one of the searches. Rearranged structures are only met by chance, and it met one over 0.1 eV below the usual search's lowest in none of those cases.", "In 4 random cases at steps, one more layer with a finer k-mesh and more vacuum changed barriers by a mean of 0.02 eV (4% of their mean size) and at most 0.05 eV, and adsorption energies by a mean of 0.01 eV (1% or less of their mean size) and at most 0.01 eV. It changed one case's Ehrlich–Schwoebel barriers by more, from +0.09 to -0.06 eV by a hop, and from -0.07 to -0.16 by exchange. Wider terraces weren't tried. "], "meanings": "An adsorption energy is from the clean slab and the free atom, and is negative where the atom binds. The terrace's hop runs along the step, between the first and second rows behind the edge's own. A barrier for descending counts from the lowest site at the brink, or from the terrace's if the brink has none. An Ehrlich–Schwoebel barrier is the descent's saddle less that of the terrace's hop. In an exchange the adatom takes the place of an atom of the edge, and pushes it out to the step's foot. Exchange on the terrace and along the foot isn't covered, though on some (100) faces it is the terrace's easier move.", "doubts": ["Some of these results are doubtful; see the notes after them."], "energies_eV": {"barrier for hopping on the terrace": {"r²SCAN+rVV10": 0.315, "PBEsol": 0.301, "RPBE": 0.273}, "barrier for hopping along the step's foot": {"r²SCAN+rVV10": 0.91, "PBEsol": 0.945, "RPBE": 0.765}, "barrier for descending by a hop": {"r²SCAN+rVV10": 0.451, "PBEsol": 0.447, "RPBE": 0.389}, "Ehrlich–Schwoebel barrier, by a hop": {"r²SCAN+rVV10": -0.039, "PBEsol": -0.07, "RPBE": -0.105}, "barrier for descending by exchange": {"r²SCAN+rVV10": 0.996, "PBEsol": 1.02, "RPBE": 1.049}, "Ehrlich–Schwoebel barrier, by exchange": {"r²SCAN+rVV10": 0.506, "PBEsol": 0.504, "RPBE": 0.555}, "energy at the step's foot, from the terrace": {"r²SCAN+rVV10": -0.969, "PBEsol": -1.033, "RPBE": -0.716}, "adsorption energy at the step's foot": {"r²SCAN+rVV10": -6.157, "PBEsol": -6.435, "RPBE": -4.959}}, "agreement_between_methods": ["The barrier for hopping along the step's foot spans 0.180 eV among these 3 methods, or 21% of their mean size.", "The adsorption energy at the step's foot spans 1.476 eV among these 3 methods, or 25% of their mean size.", "Of descent by a hop and descent by exchange, descent by a hop is lower in r²SCAN+rVV10, PBEsol and RPBE.", "They agree on the sign of each energy that more than one of them gives."], "rates_per_second": {"about": "At 25, 100, 250 and 400 °C, for crossing one copy of that saddle from the site that its barrier counts from, by transition-state theory with no tunnelling or recrossing. Every method takes r²SCAN+rVV10's prefactors, which treat the adatom alone, on a held slab, as a quantum harmonic oscillator. The prefactors haven't been checked against measurements, and an error of 0.1 eV in a barrier changes a rate 49-fold at 25 °C and 5.6-fold at 400 °C.", "hopping on the terrace": {"prefactor": "1.7e12, 1.7e12, 1.7e12, 1.7e12 (from vibrations of 1.9, 2.2 and 4.7 THz at the site, and 2.6 and 4.7 THz across the saddle)", "r²SCAN+rVV10": "7.9e6, 9.3e7, 1.5e9, 7.3e9", "PBEsol": "1.4e7, 1.4e8, 2.1e9, 9.3e9", "RPBE": "4.0e7, 3.4e8, 3.9e9, 1.5e10", "fastest_over_slowest": "5.1, 3.7, 2.5, 2.1"}, "hopping along the step's foot": {"prefactor": "1.4e12, 1.4e12, 1.4e12, 1.4e12 (from vibrations of 1.6, 2.8 and 4.2 THz at the site, and 3.6 and 3.6 THz across the saddle)", "r²SCAN+rVV10": "5.9e-4, 7.3e-1, 2.4e3, 2.2e5", "PBEsol": "1.5e-4, 2.5e-1, 1.1e3, 1.2e5", "RPBE": "1.7e-1, 6.6e1, 6.1e4, 2.7e6", "fastest_over_slowest": "1.1e3, 2.7e2, 54, 22"}, "descending by a hop": {"prefactor": "1.5e12, 1.5e12, 1.5e12, 1.5e12 (from vibrations of 1.9, 2.2 and 4.8 THz at the site, and 2.8 and 4.7 THz across the saddle)", "r²SCAN+rVV10": "3.5e4, 1.2e6, 6.7e7, 6.2e8", "PBEsol": "4.1e4, 1.4e6, 7.3e7, 6.7e8", "RPBE": "3.9e5, 8.3e6, 2.7e8, 1.8e9", "fastest_over_slowest": "11, 6.9, 4, 2.9"}, "descending by exchange": {"prefactor": "1.7e12, 1.7e12, 1.7e12, 1.7e12 (assumed to be that for hopping on the terrace, so these rates may be tenfold off or more)", "r²SCAN+rVV10": "2.4e-5, 5.9e-2, 4.2e2, 5.8e4", "PBEsol": "9.5e-6, 2.8e-2, 2.5e2, 3.8e4", "RPBE": "3.1e-6, 1.1e-2, 1.3e2, 2.3e4", "fastest_over_slowest": "7.9, 5.2, 3.2, 2.5"}}, "sites_and_saddles_in_r²SCAN+rVV10": {"terrace site": {"nearest_neighbours_A": "2 Ir at 2.55, 1 Ir at 2.58", "distance_beyond_the_edge's_row_A": -2.95, "height_over_the_edge's_row_A": 2.08, "most_displaced_atom_of_the_slab": "Ir, by 0.05 Å", "adatom's_Bader_charge_e": -0.15, "adatom's_Hirshfeld_moment_muB": 0.0, "change_in_the_work_function_eV": -0.32, "atoms_around_the_adatom_A": "Pt 0.00 0.00 0.00; Ir 1.39 1.06 -1.86; Ir -1.39 1.06 -1.86; Ir 0.00 -1.25 -2.25; Ir 0.00 3.29 -1.53; Ir 2.73 -1.24 -2.29; Ir -2.73 -1.24 -2.29"}, "saddle on the terrace": {"energy_over_the_terrace_site_eV": 0.315, "nearest_neighbours_A": "2 Ir at 2.49", "distance_beyond_the_edge's_row_A": -3.4, "height_over_the_edge's_row_A": 2.1, "most_displaced_atom_of_the_slab": "Ir, by 0.06 Å", "adatom's_Bader_charge_e": -0.15, "adatom's_Hirshfeld_moment_muB": 0.0, "change_in_the_work_function_eV": -0.28, "adatom's_rough_share_of_the_motion_along_the_path": 0.95, "atoms_around_the_adatom_A": "Pt 0.00 0.00 0.00; Ir 0.74 -0.82 -2.23; Ir -0.68 1.55 -1.83; Ir -1.99 -0.78 -2.19; Ir 2.06 1.49 -1.80; Ir 0.71 3.75 -1.47; Ir -3.38 1.50 -1.84; Ir -0.66 -3.11 -2.63; Ir 3.44 -0.78 -2.23"}, "site at the brink": {"energy_over_the_terrace_site_eV": -0.175, "nearest_neighbours_A": "2 Ir at 2.55, 1 Ir at 2.58", "distance_beyond_the_edge's_row_A": -0.62, "height_over_the_edge's_row_A": 2.07, "most_displaced_atom_of_the_slab": "Ir, by 0.05 Å", "adatom's_Bader_charge_e": -0.2, "adatom's_Hirshfeld_moment_muB": 0.0, "change_in_the_work_function_eV": -0.29, "atoms_around_the_adatom_A": "Pt 0.00 0.00 0.00; Ir -1.39 0.99 -1.90; Ir 1.39 0.99 -1.90; Ir 0.00 -1.26 -2.25; Ir -2.73 -1.26 -2.29; Ir 2.73 -1.26 -2.29"}, "saddle of the descent by a hop": {"energy_over_the_terrace_site_eV": 0.277, "nearest_neighbours_A": "2 Ir at 2.44", "distance_beyond_the_edge's_row_A": 1.4, "height_over_the_edge's_row_A": 1.45, "most_displaced_atom_of_the_slab": "Ir, by 0.13 Å", "adatom's_Bader_charge_e": -0.21, "adatom's_Hirshfeld_moment_muB": 0.0, "change_in_the_work_function_eV": -0.13, "adatom's_rough_share_of_the_motion_along_the_path": 1.0, "atoms_around_the_adatom_A": "Pt 0.00 0.00 0.00; Ir 1.46 -1.09 -1.62; Ir -1.46 -1.09 -1.62; Ir 0.00 0.18 -3.53; Ir 0.00 -3.34 -2.02; Ir -1.35 2.50 -3.22; Ir 1.35 2.50 -3.22"}, "saddle of the descent by exchange": {"energy_over_the_terrace_site_eV": 0.821, "nearest_neighbours_A": "1 Ir at 2.45, 2 Ir at 2.54", "distance_beyond_the_edge's_row_A": -0.87, "height_over_the_edge's_row_A": 1.59, "most_displaced_atom_of_the_slab": "Ir, by 0.94 Å, with its neighbours 1 Pt at 2.45, 2 Ir at 2.51, 1 Ir at 2.77, 1 Ir at 2.78 Å", "adatom's_Bader_charge_e": -0.21, "adatom's_Hirshfeld_moment_muB": 0.13, "cell's_moment_muB": 1.01, "change_in_the_work_function_eV": -0.12, "adatom's_rough_share_of_the_motion_along_the_path": 0.31, "atoms_around_the_adatom_A": "Pt 0.00 0.00 0.00; Ir 0.00 2.07 -1.32; Ir -1.44 -1.15 -1.75; Ir 1.44 -1.15 -1.75; Ir 2.62 1.18 -1.40; Ir -2.63 1.18 -1.40; Ir 0.00 0.10 -3.71; Ir 0.00 -3.37 -2.16"}, "site at the step's foot": {"energy_over_the_terrace_site_eV": -0.969, "nearest_neighbours_A": "1 Ir at 2.58, 2 Ir at 2.68, 2 Ir at 2.71", "distance_beyond_the_edge's_row_A": 2.35, "height_over_the_edge's_row_A": 0.02, "most_displaced_atom_of_the_slab": "Ir, by 0.11 Å", "adatom's_Bader_charge_e": -0.19, "adatom's_Hirshfeld_moment_muB": 0.0, "change_in_the_work_function_eV": -0.03, "atoms_around_the_adatom_A": "Pt 0.00 0.00 0.00; Ir 0.00 -1.03 -2.36; Ir 1.36 -2.27 -0.41; Ir -1.36 -2.27 -0.41; Ir 1.37 1.30 -1.94; Ir -1.37 1.30 -1.94; Ir 2.73 -1.00 -2.29; Ir -2.73 -1.00 -2.29; Ir 0.00 3.60 -1.56"}, "saddle along the step's foot": {"energy_over_the_terrace_site_eV": -0.06, "nearest_neighbours_A": "1 Ir at 2.48, 1 Ir at 2.49", "distance_beyond_the_edge's_row_A": 2.47, "height_over_the_edge's_row_A": 0.2, "most_displaced_atom_of_the_slab": "Ir, by 0.05 Å", "adatom's_Bader_charge_e": -0.15, "adatom's_Hirshfeld_moment_muB": 0.0, "change_in_the_work_function_eV": -0.04, "adatom's_rough_share_of_the_motion_along_the_path": 0.96, "atoms_around_the_adatom_A": "Pt 0.00 0.00 0.00; Ir 0.00 -2.40 -0.60; Ir 0.00 1.23 -2.17; Ir 1.37 -1.09 -2.51; Ir -1.37 -1.09 -2.51; Ir 2.73 -2.39 -0.61; Ir -2.73 -2.39 -0.61; Ir 2.72 1.23 -2.17; Ir -2.72 1.23 -2.17; Ir 1.36 3.51 -1.77; Ir -1.36 3.51 -1.77"}}, "clean_surface": {"work_function_eV": {"r²SCAN+rVV10": 5.41, "PBEsol": 5.41, "RPBE": 5.15}}, "free_atom": {"moment_muB": {"r²SCAN+rVV10": 2.0, "PBEsol": 2.0, "RPBE": 2.0}, "has_fractional_occupations_in": ["PBEsol"]}, "notes_on_the_results": {"doubts": ["For the clean slab, the program warned in r²SCAN+rVV10 that it couldn't rule out a lower magnetic state.", "For the terrace site, saddle on the terrace, saddle of the descent by a hop and saddle along the step's foot, the program warned in r²SCAN+rVV10 that it couldn't confirm the electronic state as the lowest."]}, "run_times": ["r²SCAN+rVV10 relaxation of a bulk metal in the DFT code (1 atoms): 12 s on 8 vCPUs (AMD EPYC).", "r²SCAN+rVV10 relaxation of a clean slab (96 atoms): 2,454 s on 16 vCPUs (AMD EPYC).", "search for sites and paths on the learned potential PET-MAD-S v1.6.0 (97 atoms): 486 s on 8 vCPUs (AMD EPYC).", "r²SCAN+rVV10 single points that steer the search in the DFT code, 9 runs (97 atoms): 738 to 1,738 s each on 16 vCPUs (AMD EPYC 9755, Intel Xeon, Intel Xeon 6975P-C).", "search for sites and paths on the learned potential PET-MAD-S v1.6.0, corrected to the DFT points so far, 3 runs (97 atoms): 419 to 529 s each on 8 vCPUs (AMD EPYC).", "r²SCAN+rVV10 points that settle a minimum, and its search for lower states, in the DFT code, 3 runs (97 atoms): 3,939 to 6,198 s each on 16 vCPUs (AMD EPYC, Intel Xeon).", "convergence of a site or saddle in the DFT code, with no result as it ran out of memory, 4 runs: 2,015 to 6,031 s each on 16 vCPUs (AMD EPYC, Intel Xeon).", "r²SCAN+rVV10 points that settle a saddle, and its search for lower states, in the DFT code, 4 runs (97 atoms): 2,266 to 6,462 s each on 32 vCPUs (Intel Xeon).", "r²SCAN+rVV10 single point of a clean slab, with the search for lower states, in the DFT code (96 atoms): 2,422 s on 16 vCPUs (AMD EPYC).", "r²SCAN+rVV10 states of a free atom in the DFT code (1 atoms): 323 s on 8 vCPUs (AMD EPYC).", "r²SCAN+rVV10 single points for the adatom's vibrations in the DFT code, 6 runs (97 atoms): 562 to 1,293 s each on 16 vCPUs (AMD EPYC, Intel Xeon).", "PBEsol relaxation of a bulk metal in the DFT code (1 atoms): 8 s on 8 vCPUs (AMD EPYC).", "PBEsol relaxation of a clean slab, 2 runs (96 atoms): 67 to 348 s each on 16 vCPUs (AMD EPYC).", "PBEsol single point of a clean slab, with the search for lower states, in the DFT code (96 atoms): 370 s on 16 vCPUs (AMD EPYC).", "PBEsol states of a free atom in the DFT code (1 atoms): 16 s on 8 vCPUs (AMD EPYC).", "PBEsol points that settle a minimum, and its search for lower states, in the DFT code, 3 runs (97 atoms): 394 to 735 s each on 16 vCPUs (AMD EPYC, Intel Xeon).", "PBEsol points that settle a saddle, and its search for lower states, in the DFT code, 4 runs (97 atoms): 770 to 1,228 s each on 16 vCPUs (AMD EPYC, Intel Xeon).", "RPBE relaxation of a bulk metal in the DFT code (1 atoms): 9 s on 8 vCPUs (AMD EPYC).", "RPBE relaxation of a clean slab, 2 runs (96 atoms): 52 to 372 s each on 16 vCPUs (AMD EPYC).", "RPBE single point of a clean slab, with the search for lower states, in the DFT code (96 atoms): 360 s on 16 vCPUs (AMD EPYC).", "RPBE states of a free atom in the DFT code (1 atoms): 24 s on 8 vCPUs (AMD EPYC).", "RPBE points that settle a minimum, and its search for lower states, in the DFT code, 3 runs (97 atoms): 496 to 710 s each on 16 vCPUs (AMD EPYC).", "RPBE points that settle a saddle, and its search for lower states, in the DFT code, 4 runs (97 atoms): 800 to 955 s each on 16 vCPUs (AMD EPYC)."]}